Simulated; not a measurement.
{"formula": "NbFeIrPt", "space_group": "I-4m2", "property": "plasma frequency and Fermi velocity", "method": {"name": "r²SCAN", "program": "The DFT code and BoltzTraP2 26.3.1", "known_error": "In our tests on 28 metals, its plasma frequencies missed the measured ones by 13% in the median and were mostly too high, most of all in the magnets Fe and FeSn, at 1.7 and 2.6 times the measured."}, "notes": ["BoltzTraP2 interpolated the bands from 301 irreducible k-points. The sums over the Fermi surface are at 300 K, without spin–orbit coupling. The plasma frequency is Drude's, unscreened. All electrons are taken to have one mean free path λ, which isn't calculated. Correlations that make electrons heavier are left out.", "These are the figures of the magnetic order that is given, and can change much with that order.", "The remaining notes are on the crystal's structure and ground state.", "r²SCAN puts the magnetic metals Cr, Fe and Co too low in energy beside many of their compounds, so one that has been made can seem unstable, most of all where that element is among its competing phases.", "r²SCAN can give a metal moments that are too large, or that the real one lacks, and can choose the wrong order."], "structure": {"cell": {"a": 3.926, "c": 7.665}, "sites": [["Nb", "2a", 0, 0, 0], ["Fe", "2b", 0, 0, 0.5], ["Ir", "2c", 0, 0.5, 0.25], ["Pt", "2d", 0, 0.5, 0.75]], "relaxed_in": "r²SCAN", "starting_structure": "a calculated one from the Alexandria database"}, "values": {"plasma_frequency_eV": 5.36, "rms_fermi_velocity_1e5_m_per_s": 5.57, "resistivity_times_mean_free_path_1e-16_ohm_m2": 10.5, "lowest_plasma_frequency_eV": 5.31, "highest_plasma_frequency_eV": 5.46, "resistivity_times_mean_free_path_along_best_axis_1e-16_ohm_m2": 10.5, "resistivity_times_mean_free_path_along_worst_axis_1e-16_ohm_m2": 10.7, "spin_polarisation_of_current_percent": 3}, "ground_state": {"method": "r²SCAN", "program": "dft", "energy_above_hull_meV_per_atom": 9, "magnetic_order": "ferromagnetic"}, "notes_on_the_results": {"notes": ["The plasma frequency is 5.31 eV in the ab plane and 5.46 along c, with a root mean square of 5.36.", "The resistivity times λ is 10.5 × 10⁻¹⁶ Ω m² in the ab plane and 10.7 along c, with a harmonic mean of 10.5.", "The mean plasma frequency is 3.85 eV for the majority spin and 3.73 eV for the minority spin, which add in squares. In these sums the two spins have 0.19 and 0.33 states per eV and atom, with root-mean-square velocities of 6.58 and 4.89 × 10⁵ m/s. With one relaxation time, the current's spin polarisation is 3%, in favour of the majority spin."]}, "run_times": {"this_property": ["r²SCAN single point with band energies (4 atoms, 3,456 k-points, bands at 114 k-points, spin-polarised): 40 s on 4 vCPUs (AMD EPYC).", "r²SCAN single point with band energies, 2 runs (4 atoms, 3,456 k-points, spin-polarised): 17 s (bands at 320 k-points) and 20 s (bands at 301 k-points) on 16 vCPUs (AMD EPYC).", "BoltzTraP2, band interpolation and Boltzmann transport, 2 runs (4 atoms, 7 bands): 15 s (114 irreducible k-points) and 16 s (301 irreducible k-points) on 4 vCPUs (AMD EPYC).", "Together these used 15 vCPU-minutes."]}}